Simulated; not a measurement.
{"formula": "BiCuPdS3", "space_group": "P2_12_12_1", "property": "elastic stiffness", "method": {"name": "r²SCAN, from the stresses under strains of about 1% with the atoms relaxed, at 0 K", "program": "dft", "known_error": "In our tests of r²SCAN on semiconductors and insulators without moments, the bulk modulus was typically 6% from the measured one (167 crystals), and the shear modulus 4%, mostly too high (57)."}, "notes": ["The constants are the independent ones, in Voigt's notation, with x along a and y in the plane of a and b.", "The first three moduli are a polycrystal's, as Hill's means of Reuss's and Voigt's bounds, and they give the sound speeds and the Debye temperature. The hydrostatic bulk modulus is a single crystal's, in the limit of zero pressure. The minimum conductivity is Cahill's estimate of what vibrations alone would carry in the same solid fully disordered, at high temperature, and isn't the crystal's.", "An elastically stable crystal can still have unstable vibrations.", "The values leave out spin–orbit coupling.", "The remaining notes are on the crystal's structure and ground state.", "r²SCAN puts Cu's and Ag's filled d levels too high, so such a compound's gap is typically 0.6 to 1.1 eV too narrow, and can close."], "caution": "The crystal's structure or ground state is in some doubt; see the notes after the results.", "values": {"bulk_modulus_GPa": 60.5, "shear_modulus_GPa": 22.8, "young_modulus_GPa": 60.7, "poisson_ratio": 0.33, "elastically_stable": true, "elastic_constants_GPa": {"C11": 63.6, "C12": 45.7, "C13": 54.0, "C22": 93.4, "C23": 52.9, "C33": 102, "C44": 19.2, "C55": 35.0, "C66": 33.1}, "density_g_per_cm3": 6.45, "hydrostatic_bulk_modulus_GPa": 58.2, "bulk_modulus_bounds_GPa": [58.2, 62.7], "shear_modulus_bounds_GPa": [21.0, 24.6], "universal_anisotropy_index": 0.94, "bulk_over_shear_modulus": 2.66, "young_moduli_along_x_y_z_GPa": [30.3, 57.0, 53.0], "linear_compressibilities_along_x_y_z_per_TPa": [11.3, 4.27, 1.61], "longitudinal_sound_speed_km_per_s": 3.75, "transverse_sound_speed_km_per_s": 1.88, "mean_sound_speed_km_per_s": 2.11, "debye_temperature_K": 230, "minimum_lattice_thermal_conductivity_W_per_m_K": 0.56}, "structure": {"cell": {"a": 4.981, "b": 7.69, "c": 12.779}, "sites": [["Bi", "4a", 0.0724, 0.1201, 0.128], ["Cu", "4a", 0.0239, 0.1192, 0.4371], ["Pd", "4a", 0.0046, 0.6311, 0.7507], ["S", "4a", 0.2279, 0.6342, 0.9148], ["S", "4a", 0.2292, 0.1261, 0.9114], ["S", "4a", 0.2433, 0.3801, 0.7039]], "relaxed_in": "r²SCAN", "starting_structure": "a calculated one from the Open Quantum Materials Database"}, "ground_state": {"method": "r²SCAN", "program": "dft", "energy_above_hull_meV_per_atom": 0, "magnetic_order": "none"}, "notes_on_the_results": {"notes": ["The remaining notes are on the crystal's structure and ground state.", "The ground state's band edges weren't searched for again with spin–orbit coupling, so its gap with that may be too wide."]}, "run_times": {"this_property": ["r²SCAN relaxation in a fixed cell for the elastic constants, 6 runs (24 atoms, 126 k-points): from 71 s (5 steps) to 5.4 min (6 steps) on 16 vCPUs, summing to 19 min.", "r²SCAN relaxation in a fixed cell for the elastic constants (24 atoms, 126 k-points, 1 step): 4 s on one H100 GPU.", "r²SCAN single point for the elastic constants (24 atoms, 126 k-points): 2.8 min on 4 vCPUs (Intel Xeon Platinum 8124M).", "Together these used 5.3 vCPU-hours and 4 s of an H100."]}}